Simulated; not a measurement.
{"formula": "Sc3ZrIr", "space_group": "C2/m", "property": "magnetic ground state among collinear orders", "method": {"name": "r²SCAN", "program": "dft", "known_error": "On metals with no moment on V to Ni or in an f shell in our tests, it told rightly whether a magnet has a net moment or is an antiferromagnet in 4 of 7, gave moments to 7 of 18 that have no magnetic order, and made weak magnets' moments several times too large. Its competing phases and elements may have used any of our builds. Put on one zero, their energies agreed within 0.13 meV per atom in nine of ten, but about one magnetic run in fifty ended in another state."}, "notes": ["The moments are spins alone, and a site's is that within a sphere whose radius is about 0.4 of its atom's shortest bond.", "A label such as Sc2 counts that element's sites, in the structure's order.", "The values with spin–orbit coupling rest on a further run, with no atom moved and the spins started along c. All the others leave it out.", "The polarisation is averaged over about 0.1 eV."], "caution": "Some of these results are doubtful; see the notes after them.", "structure": {"cell": {"a": 17.324, "b": 3.309, "c": 7.551, "beta": 103.13}, "sites": [["Sc", "4i", 0.0023, 0, 0.2029], ["Sc", "4i", 0.1824, 0, 0.8799], ["Sc", "4i", 0.1934, 0, 0.3147], ["Zr", "4i", 0.4096, 0, 0.4518], ["Ir", "4i", 0.3977, 0, 0.9428]], "relaxed_in": "r²SCAN", "starting_structure": "a calculated one from the Alexandria database"}, "values": {"magnetic_order": "ferromagnetic", "kind_of_order_is_decided_in_this_method": false, "net_moment_μB_per_formula_unit": 0.38, "magnetisation_T": 0.042, "site_moments_μB": {"Sc2": 0.11, "Sc3": 0.12, "Zr": -0.05}, "spin_polarisation_at_fermi_level_percent": 14, "with_spin_orbit": {"net_spin_moment_μB_per_formula_unit": 0.42}, "without_it_on_the_same_k_points": {"net_spin_moment_μB_per_formula_unit": 0.44}, "list_of_orders": [{"order": "parallel spins", "energy_meV_per_magnetic_atom": 0}, {"order": "no moments", "energy_meV_per_magnetic_atom": 4.8}]}, "ground_state": {"method": "r²SCAN", "program": "dft", "energy_above_hull_meV_per_atom": 124}, "notes_on_the_results": {"notes": ["By their coarse meshes of k-points, the list's energies can be several meV off.", "The magnetic order is undecided, since the lowest states are too close to rank with confidence. One of them has no moments, and the values are for another. DFT often gives a metal weak moments that the real one lacks, so this one's may not be real.", "No state is clearly lower than this one, of those found from 11 collinear starts. The list's distances and energies, per magnetic atom, are from rougher runs with fewer k-points, on the structure relaxed from parallel spins. With the two compared states relaxed and with the full k-points, the best other state lies 3.8 meV per magnetic atom higher. One rougher run, whose opposed spins are slight within the atomic spheres, ended 3.0 meV per magnetic atom above parallel spins, and isn't counted among the other states. The atoms that count as magnetic here are 2/3 of the Sc."]}}